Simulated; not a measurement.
{"property": "formation energy and charge levels of a defect in a 2D semiconductor or insulator", "host": "monolayer SnO (litharge type)", "formula": "SnO", "defect": "Mg on a site of Sn", "symbol": "Mg_Sn", "series": ["Atoms on a site of Sn, in monolayer SnO, with what is put in changing", "Monolayers with Mg on the site of a cation, with the host changing"], "method": "Plane-wave PAW DFT in our DFT code, on a free-standing monolayer that repeats only in its plane, with no symmetry and no vibrations. r²SCAN+rVV10 made 81 rough relaxations in a cell of 64 sites at one k-point, from different sites, remade bonds, random moves and net spins, and from the lowest neutral shapes among 120 relaxations in a learned potential. The search had no starts from the learned potential PET-MAD. In 3,051 other cases its starts gave a neutral form over 0.1 eV (4% of a typical gap) below the other first starts' in 1.0%, and such a form of another defect in 2.4%. That test covered only neutral states. r²SCAN+rVV10 relaxed the lowest few at each charge in the main cell of 100 sites at Γ, and HSE06, which has no dispersion here, relaxed the lowest few of those, and each charge's shape at the next. r²SCAN+rVV10 also tried HSE06's lowest. rev-vdW-DF2 relaxed only r²SCAN+rVV10's lowest, or failing that HSE06's. Each of these three functionals has its own lattice, which is held. Forces were brought under 0.025 eV/Å. The charges from −2 to +2 were tried. The screened hybrid is a single point on HSE06's structure. It is r²SCAN with a share of exact exchange that follows the sheet's calculated screening, from 21% at short range to 100% at long range. Spin–orbit coupling is only in the values that name it, which are single points with any moment along the normal. Each listed charge's lowest state in the main cell was tested by our DFT code's search for lower electronic states. A charged cell is corrected to a lone defect by our own form of the dielectric-slab correction (after Komsa and others, Phys. Rev. X 4, 031044), with r²SCAN+rVV10's static polarisabilities and the far atoms' potentials.", "lab_check_and_known_error": "This kind missed its lab check for levels, sites and ionisation energies, and passed it for the type of doping. The levels were measured by tunnelling in Mo and W dichalcogenides on substrates, while these sheets are free, and are themselves uncertain by 0.1 to 0.35 eV. With spin–orbit shifts added, HSE06's one-electron levels missed 21 measured depths by 0.30 eV on average (14% of the gap, against a mark of 10%), mostly by being shallower, and ordered 87% of clearly different pairs rightly. Its charge transition levels missed 12 by 0.29 eV (15%), the screened hybrid's by 0.27 (14%), and both ordered only 55% rightly. HSE06 had the measured type of doping in 24 of 26 cases, and the site, shape or spin in 10 of 14, some of them measured on thicker crystals, and two hosts' ionisation energies missed by 3% on average. Before doubtful measurements were set aside those were 25 of 29, 10 of 15 and, for three hosts, 6%. No formation energy was checked against a measurement. In r²SCAN+rVV10, and mostly in Mo and W dichalcogenides, a cell about twice as large moved formation energies and levels by 0.02 eV on average (under 1% of the mean energy or gap), though a shallow carrier's can move by 0.2. In that functional VASP repeated 49 formation energies to 0.02 eV on average (0.7% of their mean size), and 99 levels to under 0.01 eV (0.3% of the gap). In 59 cases from across this kind, a search with three times the starts found an HSE06 state that was over 0.1 eV lower (4% of a typical gap) at 10 of 195 charges, by up to 0.85 eV, though at none in a Mo or W dichalcogenide.", "definitions": "A defect counts as named while its guests stay near their sites and no other atom leaves its own by most of a bond. Other defects of the same atoms, such as swaps, weren't searched in full. Charge transition levels are thermodynamic, between the lowest shapes and spins found at each charge, and include the weakly screened energy of charging a sheet in vacuum. Of the band gaps, only the screened hybrid's and G₀W₀'s have that energy too, so a level just beyond another method's edge (a negative depth) can be inside a free sheet's gap. The screened hybrid's depths can be a few tenths of an eV too large, as its gap is mostly wider than G₀W₀'s and lacks spin–orbit coupling. A substrate or a dielectric would narrow the gap, and make donors and acceptors shallower. A carrier spreads over the cell if its mean weight on the outer half of the atoms is over 60% of that on all. A charge that is only such a carrier isn't counted, and a method that doesn't hold a charge has no value for its levels. A defect that is positive at mid-gap acts as a donor, and one that is negative as an acceptor, while a neutral one may still be a deep trap. There two charges are given where a level lies within 0.1 eV, and a neutral defect's spread carrier counts as given up. The screening length is 2π times the in-plane polarisability. One-electron levels are Kohn–Sham eigenvalues above that method's valence band, aligned by the far atoms with no charge correction. They're among the ten bands on either side of the last filled one, less those that spread over the cell. Without spin or spin–orbit coupling each holds two electrons. HSE06's solid reservoirs have r²SCAN+rVV10's cells, which are scaled to its own minimum unless they hold layers, chains or molecules. In a limit that is rich in one of the host's elements, the monolayer sets the other's, and no further compound is considered. A method in which the monolayer is unstable against its elements has no such limits. Heights count from the bent sheet, and nearest atoms are in Å from the defect's middle, with z along the normal. Moments are Hirshfeld's. A small v is a vacancy.", "notes": ["The defects' structures include a slight distortion of the whole sheet.", "Mg_Sn(+2) bends or strains the whole cell, so its energy depends on the cell's size.", "Mg_Sn(+2) fits the model of its charge poorly, so its correction is less sure.", "Mg_Sn(-1) is counted, in r²SCAN+rVV10 and the runs that start from it, with another shape. There: One Mg lies 0.55 Å inwards and 0.23 Å sideways from a site of Sn, with 4 O at 2.04 (×2) and 2.06 (×2) Å and 4 Sn at 3.26 Å. The sheet bends by 0.1 Å across the cell.", "Mg_Sn(-2) is counted, in r²SCAN+rVV10 and the runs that start from it, with another shape. There: One O lies 1.14 Å along the normal and 0.10 Å sideways from a site of O, with 1 Mg at 2.00 Å and 2 Sn at 2.06 Å. From it, that site's other neighbours are 4 O at 2.67 (×2) and 2.93 (×2) Å and 1 Sn at 3.07 Å. One Mg lies 0.79 Å inwards and 0.49 Å sideways from a site of Sn, with 4 O at 2.00, 2.06 (×2) and 2.09 Å and 5 Sn at 3.14 (×2), 3.19 and 3.23 (×2) Å. Those two sites are 2.21 Å apart. Of the host's atoms, these have drawn apart: O–Sn from 2.21 to 3.19 Å. The sheet bends by 0.3 Å across the cell.", "Mg_Sn(-2) fits the model of its charge poorly, so its correction is less sure.", "In the screened hybrid the charge +2 isn't listed as stable, since it's the lowest only at Fermi levels where the perfect sheet itself traps carriers, or within 0.05 eV of those.", "In HSE06 the charge +1 isn't listed as stable, since it's the lowest only at Fermi levels where the perfect sheet itself traps carriers, or within 0.05 eV of those.", "In the screened hybrid the charge +1 is stable over less than 0.15 eV, which is within the method's error.", "In HSE06 and the screened hybrid the charge -1 is stable over less than 0.15 eV, which is within the method's error.", "In HSE06 and the screened hybrid the charge -2 isn't listed as stable, since it's the lowest only at Fermi levels where the perfect sheet itself traps carriers, or within 0.05 eV of those."], "host_values": {"lattice_constants_Å": {"HSE06": [3.778], "r²SCAN+rVV10": [3.755], "rev-vdW-DF2": [3.815]}, "bonds_in_HSE06_Å": {"Sn–O": [2.22]}, "band_gap_eV": {"HSE06": 3.99, "screened hybrid": 5.62, "r²SCAN+rVV10": 3.42, "rev-vdW-DF2": 3.05, "r²SCAN+rVV10 with spin–orbit coupling": 3.41, "G₀W₀ from r²SCAN, on HSE06's structure": 5.5}, "valence_band_from_the_vacuum_eV": {"HSE06": -6.1, "screened hybrid": -7.05, "r²SCAN+rVV10": -5.85, "rev-vdW-DF2": -5.58, "r²SCAN+rVV10 with spin–orbit coupling": -5.86}, "static_screening_length_in_r²SCAN+rVV10_Å": 35.6, "carriers_trapped_by_the_perfect_sheet": {"about": "In the same cells and methods, the sheet with no defect was searched for a pair of holes or of electrons that traps itself, from joined atoms and broken bonds, and in HSE06 for a single carrier, from a few distortions. A positive depth means that they are lower trapped than in the band, and a negative one that the state is metastable. No barrier to trapping was calculated, and none of this was checked against a measurement.", "states": [{"carriers": "an electron", "structure_in_HSE06": "Of the host's atoms, these have drawn apart: O–Sn from 2.22 to 3.40 Å (×2). The sheet bends by 0.2 Å across the cell. The largest moment is 0.62 μB, on Sn.", "transition": "(0/-1)", "below_the_conduction_band_eV": {"HSE06": 0.28, "screened hybrid": 0.99}}, {"carriers": "two electrons", "structure_in_HSE06": "Of the host's atoms, these have drawn together: Sn–Sn from 3.78 to 2.96 Å. Of the host's atoms, these have drawn apart: O–Sn from 2.22 to 3.37 Å (×2) and O–Sn from 2.22 to 3.41 Å (×2). The sheet bends by 0.2 Å across the cell.", "transition": "(0/-2)", "below_the_conduction_band_eV": {"HSE06": 0.14, "screened hybrid": 0.84, "r²SCAN+rVV10": -0.21}}, {"carriers": "a hole", "structure_in_HSE06": "No bond is made or broken. The largest moment is 0.52 μB, on Sn.", "transition": "(+1/0)", "above_the_valence_band_eV": {"HSE06": 0.01, "screened hybrid": 0.78}}, {"carriers": "two holes", "structure_in_HSE06": "One O lies 0.25 Å from the sheet's middle plane, with 1 O at 1.45 Å and 2 Sn at 2.18 and 2.20 Å. A site of O is empty, and around it Sn–Sn is 3.74, 3.85, 3.89, 4.02, 4.16 and 4.33 Å, against 3.54 and 3.78 Å in the perfect sheet. Of the host's atoms, these have drawn apart: O–Sn from 2.22 to 2.68 Å and O–Sn from 2.22 to 2.90 Å. The sheet bends by 0.3 Å across the cell.", "transition": "(+2/0)", "above_the_valence_band_eV": {"HSE06": -1.02, "screened hybrid": -0.39, "r²SCAN+rVV10": -1.55}}]}, "formation_energy_eV_per_formula_unit": {"HSE06": -2.35, "r²SCAN+rVV10": -2.63, "rev-vdW-DF2": -2.62}}, "formation_energy_when_neutral_eV": {"from hcp Mg and α-Sn": {"HSE06": -2.31, "r²SCAN+rVV10": -2.21, "rev-vdW-DF2": -2.08}, "on the two limits": "They are lower bounds, since a guest's own compounds with the host's elements may form first, which can raise them by several eV.", "Sn-rich, with Mg from hcp Mg": {"HSE06": -2.31, "r²SCAN+rVV10": -2.21, "rev-vdW-DF2": -2.08}, "O-rich, with Mg from hcp Mg": {"HSE06": -4.66, "r²SCAN+rVV10": -4.84, "rev-vdW-DF2": -4.7}}, "charge_with_the_Fermi_level_at_mid_gap": {"HSE06": "0", "screened hybrid": "0", "r²SCAN+rVV10": "0", "rev-vdW-DF2": "0"}, "charges_stable_within_the_gap": {"HSE06": [0, -1], "screened hybrid": [1, 0, -1]}, "charge_transition_levels": [{"transition": "(+2/+1)", "from_the_vacuum_eV": {"HSE06": -6.13, "screened hybrid": -6.67, "r²SCAN+rVV10": -6.53, "r²SCAN+rVV10 with spin–orbit coupling": -6.53}, "above_the_valence_band_eV": {"HSE06": -0.03, "screened hybrid": 0.38, "r²SCAN+rVV10": -0.67, "r²SCAN+rVV10 with spin–orbit coupling": -0.67}, "below_the_conduction_band_eV": {"HSE06": 4.02, "screened hybrid": 5.24, "r²SCAN+rVV10": 4.09, "r²SCAN+rVV10 with spin–orbit coupling": 4.08}, "notes_on_the_results": {"caution": ["In HSE06 and the screened hybrid the perfect sheet's own level for trapped holes is deeper than this one or within 0.2 eV of it, so in this step the defect holds them little better, if at all."]}}, {"transition": "(+1/0)", "from_the_vacuum_eV": {"HSE06": -6.07, "screened hybrid": -6.22, "r²SCAN+rVV10": -6.17, "r²SCAN+rVV10 with spin–orbit coupling": -6.17}, "above_the_valence_band_eV": {"HSE06": 0.03, "screened hybrid": 0.83, "r²SCAN+rVV10": -0.31, "r²SCAN+rVV10 with spin–orbit coupling": -0.31}, "below_the_conduction_band_eV": {"HSE06": 3.96, "screened hybrid": 4.79, "r²SCAN+rVV10": 3.73, "r²SCAN+rVV10 with spin–orbit coupling": 3.72}, "notes_on_the_results": {"caution": ["In HSE06 and the screened hybrid the perfect sheet's own level for trapped holes is deeper than this one or within 0.2 eV of it, so in this step the defect holds them little better, if at all."]}}, {"transition": "(0/-1)", "from_the_vacuum_eV": {"HSE06": -2.44, "screened hybrid": -2.53, "r²SCAN+rVV10": -2.6, "rev-vdW-DF2": -2.53, "r²SCAN+rVV10 with spin–orbit coupling": -2.61}, "above_the_valence_band_eV": {"HSE06": 3.65, "screened hybrid": 4.52, "r²SCAN+rVV10": 3.25, "rev-vdW-DF2": 3.05, "r²SCAN+rVV10 with spin–orbit coupling": 3.25}, "below_the_conduction_band_eV": {"HSE06": 0.34, "screened hybrid": 1.1, "r²SCAN+rVV10": 0.17, "rev-vdW-DF2": 0.0, "r²SCAN+rVV10 with spin–orbit coupling": 0.16}, "notes_on_the_results": {"caution": ["In HSE06 and the screened hybrid the perfect sheet's own level for trapped electrons is deeper than this one or within 0.2 eV of it, so in this step the defect holds them little better, if at all. At the charge -1, r²SCAN+rVV10 has another shape or spin than HSE06, and rev-vdW-DF2 starts from that."]}}, {"transition": "(-1/-2)", "caution": "Some of these results are doubtful; see the notes after them.", "from_the_vacuum_eV": {"HSE06": -2.11, "screened hybrid": -2.19, "r²SCAN+rVV10": -2.0, "rev-vdW-DF2": -1.94, "r²SCAN+rVV10 with spin–orbit coupling": -2.03}, "above_the_valence_band_eV": {"HSE06": 3.99, "screened hybrid": 4.87, "r²SCAN+rVV10": 3.85, "rev-vdW-DF2": 3.64, "r²SCAN+rVV10 with spin–orbit coupling": 3.83}, "below_the_conduction_band_eV": {"HSE06": 0.0, "screened hybrid": 0.75, "r²SCAN+rVV10": -0.44, "rev-vdW-DF2": -0.59, "r²SCAN+rVV10 with spin–orbit coupling": -0.42}, "notes_on_the_results": {"caution": ["In HSE06 and the screened hybrid the perfect sheet's own level for trapped electrons is deeper than this one or within 0.2 eV of it, so in this step the defect holds them little better, if at all. At the charge -1, r²SCAN+rVV10 has another shape or spin than HSE06, and rev-vdW-DF2 starts from that. At the charge -2, r²SCAN+rVV10 has another shape or spin than HSE06, and rev-vdW-DF2 starts from that."]}}], "agreement_of_the_methods": "HSE06, r²SCAN+rVV10 and rev-vdW-DF2 agree on the sign of the formation energy from the elements, and span 0.23 eV, or 10% of the largest. HSE06, screened hybrid, r²SCAN+rVV10 and rev-vdW-DF2 agree on its charge at mid-gap. From the vacuum, the 3 functionals' (+2/+1) levels span 0.54 eV, or 14% of HSE06's gap. From the vacuum, the 3 functionals' (+1/0) levels span 0.15 eV, or 4% of HSE06's gap. From the vacuum, the 4 functionals' (0/-1) levels span 0.16 eV, or 4% of HSE06's gap. From the vacuum, the 4 functionals' (-1/-2) levels span 0.25 eV, or 6% of HSE06's gap.", "states": [{"charge": 2, "method": "HSE06", "net_spin_μB": 0, "structure": "One O lies 1.92 Å along the normal and 0.07 Å sideways from a site of O, with 1 Sn at 1.88 Å and 1 Mg at 1.93 Å. From it, that site's other neighbours are 2 Sn at 3.94 and 4.10 Å. One O lies 0.95 Å along the normal and 0.83 Å sideways from a site of O, with 3 Sn at 1.95, 2.19 and 2.29 Å. From it, that site's other neighbours are 1 Sn at 3.48 Å. One Mg lies 0.38 Å inwards and 0.23 Å sideways from a site of Sn, with 4 O at 1.93, 1.99, 2.01 and 2.03 Å and 3 Sn at 3.25 (×2) and 3.27 Å. Of the host's atoms, these have drawn apart: O–Sn from 2.22 to 2.76 Å and O–Sn from 2.22 to 2.91 Å. The sheet bends by 0.5 Å across the cell.", "Bader_charges_e": ["O -1.31", "O -1.30", "Mg +1.74"], "one_electron_levels_in_the_gap_eV": {"HSE06": ["3.01: empty, 56% on Sn, 42% on O", "3.43: empty, 69% on Sn, 30% on O", "3.53: empty, 66% on Sn, 33% on O", "3.77: empty, 70% on Sn, 30% on O", "3.86: empty, 70% on Sn, 30% on O"], "r²SCAN+rVV10 with spin–orbit coupling": ["2.24 (×2): empty", "2.73 (×2): empty", "2.81 (×2): empty", "3.17 (×2): empty", "3.26 (×4): empty"]}, "charge_correction_eV": 2.93, "nearest_atoms": ["O -0.16 -1.15 1.51", "O 0.63 2.33 0.74", "Mg -0.22 -2.77 0.47", "Sn 0.08 0.46 0.58", "O -0.37 -4.72 0.08", "O 1.56 -2.83 -0.48", "O -2.01 -2.55 -0.47", "O -1.58 4.14 -0.03", "Sn 1.76 2.75 -1.08", "Sn 0.01 4.44 1.38", "O 1.66 0.25 -0.64", "O -1.55 0.73 -0.55", "Sn -2.01 2.71 -1.49", "O 1.87 4.58 0.11", "Sn -2.35 -0.94 -1.75", "Sn 2.14 -1.38 -1.88", "O 3.62 2.35 -0.22", "Sn 1.50 -4.91 -1.30", "Sn -2.06 -4.85 -1.27"]}, {"charge": 1, "method": "HSE06", "net_spin_μB": 1, "structure": "One Mg lies 0.85 Å inwards and 0.19 Å sideways from a site of Sn, with 4 O at 1.96 (×2), 1.98 and 2.00 Å and 4 Sn at 3.15 (×2), 3.17 and 3.20 Å. The sheet bends by 0.2 Å across the cell.", "largest_moments_μB": ["Sn 0.52", "O 0.09", "O 0.09", "O 0.09", "O 0.09"], "Bader_charges_e": ["Mg +1.74"], "one_electron_levels_in_the_gap_eV": {"HSE06": ["3.66: up, empty, 55% on Sn, 31% on O, 14% on Mg", "1.12: down, empty, 64% on Sn, 36% on O", "3.69: down, empty, 55% on Sn, 31% on O, 14% on Mg"], "r²SCAN+rVV10 with spin–orbit coupling": ["0.34: empty", "3.06: empty", "3.10: empty"]}, "charge_correction_eV": 0.78, "nearest_atoms": ["Mg 0.00 0.00 0.12", "O 0.09 -1.88 -0.43", "O -0.15 1.91 -0.34", "O 1.96 0.12 -0.13", "O -1.96 -0.07 -0.25", "Sn -1.96 -1.99 -1.34", "Sn 2.17 -1.76 -1.34", "Sn -2.07 1.89 -1.36", "Sn 2.12 1.89 -1.37"]}, {"charge": 0, "method": "HSE06", "net_spin_μB": 0, "structure": "One Mg lies 0.82 Å inwards from a site of Sn, with 4 O at 1.97 (×2) and 1.99 (×2) Å and 4 Sn at 3.16 Å. The sheet bends by 0.1 Å across the cell.", "Bader_charges_e": ["Mg +1.74"], "one_electron_levels_in_the_gap_eV": {"HSE06": ["3.70: empty, 56% on Sn, 30% on O, 14% on Mg"], "r²SCAN+rVV10 with spin–orbit coupling": ["3.13 (×2): empty"]}, "nearest_atoms": ["Mg 0.00 0.00 0.20", "O -0.10 1.89 -0.34", "O 0.10 -1.89 -0.35", "O 1.96 0.10 -0.09", "O -1.96 -0.10 -0.10", "Sn 1.97 1.94 -1.29", "Sn -1.97 -1.95 -1.29", "Sn 2.10 -1.81 -1.30", "Sn -2.08 1.83 -1.30"]}, {"charge": -1, "method": "HSE06", "net_spin_μB": 1, "structure": "One Mg lies 0.69 Å inwards and 0.31 Å sideways from a site of Sn, with 4 O at 2.02 Å and 5 Sn at 3.21 (×4) and 3.27 Å. Of the host's atoms, these have drawn apart: O–Sn from 2.22 to 2.98 Å. The sheet bends by 0.2 Å across the cell.", "largest_moments_μB": ["Sn 0.42", "Mg 0.21"], "Bader_charges_e": ["Mg +1.65"], "one_electron_levels_in_the_gap_eV": {"HSE06": ["0.06: up, filled, 60% on Sn, 39% on O", "0.11: up, filled, 60% on Sn, 40% on O", "2.33: up, filled, 54% on Sn, 23% on Mg, 23% on O", "3.91: up, empty, 71% on Sn, 28% on O", "0.07: down, filled, 60% on Sn, 39% on O", "0.13: down, filled, 60% on Sn, 40% on O", "3.54: down, empty, 57% on Sn, 26% on O, 17% on Mg"], "r²SCAN+rVV10 with spin–orbit coupling": ["0.04 (×4): filled", "0.07 (×3): filled", "0.10: filled", "2.63: filled", "3.30: empty"]}, "charge_correction_eV": 0.71, "nearest_atoms": ["Mg 0.00 0.00 0.28", "O 0.07 -1.93 -0.33", "O 0.08 1.93 -0.34", "O -1.82 0.00 -0.61", "O 2.00 0.00 -0.08", "Sn 2.11 -1.83 -1.30", "Sn 2.12 1.82 -1.30", "Sn -1.82 2.03 -1.42", "Sn -1.81 -2.03 -1.43", "Sn -3.16 0.00 1.11"], "next_states_found": [{"higher_by_eV": {"HSE06": 0.06}, "net_spin_μB": 1, "structure": "One Mg lies 0.54 Å inwards and 0.25 Å sideways from a site of Sn, with 4 O at 2.05 (×2) and 2.07 (×2) Å and 4 Sn at 3.26 Å. The sheet bends by 0.1 Å across the cell."}]}, {"charge": -2, "method": "HSE06", "net_spin_μB": 0, "structure": "One Sn lies 0.44 Å outwards and 0.97 Å sideways from a site of Sn, with 2 O at 2.17 Å, 1 Mg at 3.23 Å and 1 Sn at 3.30 Å. From it, that site's other neighbours are 2 O at 3.35 and 3.50 Å. One Sn lies 0.44 Å outwards and 0.97 Å sideways from a site of Sn, with 2 O at 2.17 Å, 1 Mg at 3.23 Å and 1 Sn at 3.30 Å. From it, that site's other neighbours are 2 O at 3.36 and 3.50 Å. One Mg lies 0.77 Å inwards and 0.27 Å sideways from a site of Sn, with 4 O at 1.97 (×2) and 1.99 (×2) Å and 6 Sn at 3.11, 3.17, 3.19 (×2) and 3.23 (×2) Å. The sheet bends by 0.2 Å across the cell.", "Bader_charges_e": ["Sn +0.66", "Sn +0.66", "Mg +1.72"], "one_electron_levels_in_the_gap_eV": {"HSE06": ["0.08 (×2): filled, 61% on Sn, 39% on O", "0.14 (×2): filled, 61% on Sn, 39% on O", "1.72: filled, 78% on Sn, 17% on O", "3.16: empty, 64% on Sn, 23% on O, 13% on Mg"], "r²SCAN+rVV10 with spin–orbit coupling": ["0.04 (×2): filled", "0.16 (×4): filled", "2.15 (×2): filled", "3.33 (×2): empty"]}, "charge_correction_eV": 2.8, "nearest_atoms": ["Sn 0.84 -1.57 1.46", "Sn -1.57 0.84 1.46", "Mg 1.37 1.37 0.24", "O 1.38 3.32 -0.10", "O 3.32 1.38 -0.10", "O 1.40 -0.53 -0.36", "O -0.53 1.40 -0.36", "O -0.54 -2.41 0.00", "O -2.41 -0.54 0.00", "O 3.71 -2.25 -0.15", "O -2.25 3.71 -0.15", "O 1.62 -4.39 -0.47", "O -4.38 1.62 -0.47", "Sn 3.30 3.30 -1.26", "Sn -0.56 -0.56 -1.36", "Sn 3.44 -0.50 -1.30", "Sn -0.50 3.45 -1.30", "Sn -2.44 -2.44 1.11"], "next_states_found": [{"higher_by_eV": {"HSE06": 0.01}, "net_spin_μB": 0, "structure": "One O lies 1.25 Å along the normal and 0.19 Å sideways from a site of O, with 1 Mg at 2.01 Å and 2 Sn at 2.03 and 2.08 Å. From it, that site's other neighbours are 1 Sn at 3.20 Å. One O lies 0.75 Å along the normal and 0.75 Å sideways from a site of O, with 3 Sn at 2.06 and 2.10 (×2) Å. From it, that site's other neighbours are 1 Sn at 3.56 Å. One Mg lies 0.80 Å inwards and 0.53 Å sideways from a site of Sn, with 4 O at 2.01, 2.08 (×2) and 2.12 Å and 5 Sn at 3.10, 3.14 (×2) and 3.22 (×2) Å. Of the host's atoms, these have drawn apart: O–Sn from 2.22 to 2.93 Å, O–Sn from 2.22 to 2.97 Å and O–Sn from 2.22 to 3.24 Å. The sheet bends by 0.3 Å across the cell."}, {"higher_by_eV": {"HSE06": 0.09}, "net_spin_μB": 2, "structure": "One Sn lies 0.98 Å beyond the sheet's outer plane of atoms, with 1 O at 2.18 Å and 1 Mg at 3.06 Å. One Mg lies 0.77 Å inwards and 0.26 Å sideways from a site of Sn, with 4 O at 1.97 (×2) and 2.04 (×2) Å and 5 Sn at 3.06, 3.15 (×2) and 3.30 (×2) Å. A site of Sn is empty, and around it O–O is 2.98 (×2) and 3.00 (×2) Å, against 2.67 Å in the perfect sheet. Those two sites are 3.78 Å apart, in one plane of atoms. The sheet bends by 0.2 Å across the cell."}]}], "run_times": ["r²SCAN+rVV10 single point in our DFT code (64 atoms): 26 s on 4 vCPUs (AMD EPYC).", "r²SCAN+rVV10 rough relaxations of the search, up to eight in turn, in our DFT code, 19 runs (64 atoms): 79 to 2,289 s each on 4 vCPUs (AMD EPYC 9755).", "relaxations with a learned potential, and not DFT (64 atoms): 14 s on one shared H100.", "r²SCAN+rVV10 single point in our DFT code, 7 runs (100 atoms): 32 to 134 s each on 16 vCPUs (AMD EPYC, AMD EPYC 9755, Intel Xeon 6975P-C).", "r²SCAN+rVV10 relaxation in our DFT code, 11 runs (100 atoms): 156 to 596 s each on 16 vCPUs (AMD EPYC 9755, Intel Xeon 6975P-C, Intel Xeon Platinum 8375C).", "HSE06 single point in our DFT code (100 atoms): 16 s on one H200.", "HSE06 relaxation in our DFT code, 17 runs (100 atoms): 13 to 43 s each on one H100.", "HSE06 search for a lower electronic state in our DFT code, 7 runs (100 atoms): 34 to 51 s each on one H100.", "r²SCAN+rVV10 search for a lower electronic state in our DFT code, 6 runs (100 atoms): 190 to 1,311 s each on 16 vCPUs (AMD EPYC 9755, Intel Xeon 6975P-C, Intel Xeon Platinum 8488C).", "screened hybrid single point in our DFT code (100 atoms): 31 s on one H200.", "screened hybrid single point with a search for a lower electronic state in our DFT code, 5 runs (100 atoms): 38 to 98 s each on one H100.", "rev-vdW-DF2 single point in our DFT code (100 atoms): 28 s on 16 vCPUs (AMD EPYC).", "rev-vdW-DF2 relaxation with a search for a lower electronic state in our DFT code, 5 runs (100 atoms): 97 to 543 s each on 16 vCPUs (AMD EPYC 9755, Intel Xeon 6975P-C).", "r²SCAN+rVV10 spin–orbit single point in our DFT code (100 atoms): 14 s on one H100.", "r²SCAN+rVV10 spin–orbit single point with a search for a lower electronic state in our DFT code, 5 runs (100 atoms): 12 to 35 s each on one H100."]}